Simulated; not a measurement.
{"formula": "Cs3LiV2Cl9", "space_group": "C2/m", "property": "effective masses", "method": {"name": "r²SCAN+U+rVV10 without spin–orbit coupling or phonons, as the bare bands' conductivity masses, averaged over each edge's carriers at 300 K", "program": "The DFT code and BoltzTraP2 26.3.1"}, "notes": ["A carrier's mass is the harmonic mean over directions.", "The distance to the next band is the least at one k-point, among the states within 0.1 eV of the edge.", "The moments are held in their order, which a real crystal may have lost at 300 K. Another order, even of nearly the same energy, can halve or double a heavy mass.", "Values are capped at 50 mₑ. A heavier mass is only rough, and the interpolation's noise can make it far too light.", "These masses can depend strongly on the U, and with the same U two codes differed by a quarter in one of our tests. Real carriers in such a crystal may hop as small polarons, which are left out.", "The remaining notes are on the crystal's structure and ground state.", "In our tests on five chlorides and bromides, the gap in r²SCAN with a U was up to 1.5 eV too narrow.", "r²SCAN+U+rVV10 can choose the wrong magnetic order, or give one to a crystal that really has none.", "With a U, an order of the d orbitals can distort a crystal far more than it really does."], "caution": "Some of these results are doubtful; see the notes after them.", "structure": {"cell": {"a": 12.231, "b": 7.123, "c": 8.71, "beta": 90.52}, "sites": [["Cs", "2a", 0, 0, 0], ["Cs", "4i", 0.3325, 0, 0.3398], ["Li", "2c", 0, 0, 0.5], ["V", "4i", 0.3351, 0, 0.831], ["Cl", "2b", 0, 0.5, 0], ["Cl", "4e", 0.25, 0.25, 0], ["Cl", "4i", 0.1721, 0, 0.6772], ["Cl", "8j", 0.085, 0.2572, 0.3245]], "relaxed_in": "r²SCAN+U+rVV10 (U = 1 eV on V)", "starting_structure": "a calculated one from the Alexandria database"}, "values": {"electron_mass_mₑ": 14, "electron_masses_by_direction_mₑ": {"at 19° from [101]": 5.3, "along b": "over 50", "along [10−1]": "over 50"}, "electron_density_of_states_mass_mₑ": 9.4, "effective_density_of_conduction_states_at_300_K_per_cm3": 7.2e+20, "distance_to_the_next_conduction_band_of_its_spin_eV": 1.96, "hole_mass_mₑ": 10, "hole_masses_by_direction_mₑ": {"at 16° from [101]": 4.1, "along b": 31, "at 3° from [10−1]": "over 50"}, "hole_density_of_states_mass_mₑ": 7.3, "effective_density_of_valence_states_at_300_K_per_cm3": 4.9e+20, "distance_to_the_next_valence_band_of_its_spin_eV": 0.41}, "ground_state": {"method": "r²SCAN+U+rVV10", "program": "dft", "energy_above_hull_meV_per_atom": 44, "magnetic_order": "antiferromagnetic"}, "notes_on_the_results": {"notes": ["Electrons: 5.33 mₑ at 19° from [101], 54 along b and 230 along [10−1], with a harmonic mean of 14.2. Their density-of-states mass, with all bands and valleys, is 9.38 mₑ. At the edge's own wavevector, the next band of its spin lies 1.96 eV higher. Among the states within 0.1 eV of the edge, that vertical distance is no smaller.", "Holes: 4.12 mₑ at 16° from [101], 31.0 along b and 50 at 3° from [10−1], with a harmonic mean of 10.2. Their density-of-states mass, with all bands and valleys, is 7.29 mₑ. At the edge's own wavevector, the next band of its spin lies 0.58 eV lower. Among the states within 0.1 eV of the edge, that vertical distance falls to about 0.41 eV.", "The gap of these bands, 0.14 eV, is well under HSE06's, 0.58, but HSE06 can overstate the gaps of such compounds, so either may be the nearer.", "The real crystal may be a metal, without these band edges.", "The magnetic cell is twice as large as the crystal's primitive cell. That folds the bands, so the next band can be the same one, brought from another wavevector.", "The remaining notes are on the crystal's structure and ground state.", "The crystal's relaxation began in space group P-3m1 with 15 atoms in the primitive cell, and didn't keep that symmetry."], "on_the_method": {"known_error": "We have no test on magnets or on bands as narrow as its electrons' and holes', whose masses depend strongly on the functional and the U, and whose real carriers often hop as small polarons."}}, "run_times": {"this_property": ["r²SCAN+U+rVV10 single point with band energies, 5 runs (30 atoms, 144 k-points, spin-polarised): from 58 s (bands at 5 k-points) to 5.1 min (bands at 320 k-points) on 16 vCPUs (Intel Xeon), summing to 14 min.", "BoltzTraP2, band interpolation and Boltzmann transport (30 atoms, 4 bands, 146 irreducible k-points): 2 s on 4 vCPUs (AMD EPYC).", "Together these used 3.7 vCPU-hours."]}}